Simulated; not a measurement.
{"formula": "K2UO2Se2", "space_group": "C2/m", "property": "spin–orbit splittings at the band edges", "method": {"name": "r²SCAN with spin–orbit coupling", "program": "dft", "known_error": "In our tests on 11 semiconductors with no atom heavier than tellurium, r²SCAN's split-off energies were typically 5% under the measured ones (in Carrier and Wei, arXiv:cond-mat/0403409), while its gaps are usually too narrow, and its spin splittings have had only one test against measurement (Sakano et al., arXiv:1205.3005)."}, "notes": ["The bands, and so the gap, were made self-consistent with spin–orbit coupling, with no atom moved.", "The crystal has an inversion, which with time reversal keeps every level twofold, so no band's spins are split.", "Coordinates of k are in the reciprocal axes of the conventional cell.", "The remaining notes are on the crystal's structure and ground state.", "The gap in r²SCAN is typically 20 to 30% too narrow, by our tests.", "With spin–orbit coupling a gap in r²SCAN is usually too narrow, so it needn't be nearer the real one than the gap without."], "values": {"r²SCAN_gap_without_the_coupling_eV": 1.37, "r²SCAN_gap_with_the_coupling_eV": 1.06, "valence_top_at": "near k = (0.06, 0.35, −0.01)", "conduction_bottom_at": "near k = (0.33, 0.5, 0.08)", "valence_spin_splitting_meV": 0, "valence_spin_splitting_coefficient_α_eV_Å": 0, "conduction_spin_splitting_meV": 0, "conduction_spin_splitting_coefficient_α_eV_Å": 0}, "structure": {"cell": {"a": 12.731, "b": 4.216, "c": 7.569, "beta": 120.9}, "sites": [["K", "4i", 0.1837, 0, 0.7121], ["U", "2a", 0, 0, 0], ["O", "4i", 0.1603, 0, 0.0703], ["Se", "4i", 0.4531, 0, 0.7154]], "relaxed_in": "r²SCAN", "starting_structure": "a guess, made by putting other elements into another crystal's structure, and relaxing or resizing it with learned potentials"}, "ground_state": {"method": "r²SCAN", "program": "dft", "energy_above_hull_meV_per_atom": 0, "magnetic_order": "none"}, "notes_on_the_results": {"notes": ["Without the coupling, the conduction edge at the zone-boundary point k = (0.5, 0.5, −0.5) has three levels within 136 meV. With it, the second pair of levels there lies 459 meV higher than the first, and the third 852 meV higher. The closest fit to one threefold level has a split-off energy of 648 meV. That doesn't count as a value, since they may be unrelated f levels of U.", "Without the coupling, the valence edge isn't a threefold level that lies clear of the other bands, so it gets no split-off energy."]}, "run_times": {"this_property": ["r²SCAN+SOC single point with band energies (7 atoms, 60 k-points, with a search for the band edges over many further k-points): 8 s on 16 vCPUs (AMD EPYC)."]}}